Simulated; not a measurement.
{"formula": "SrAcTcN4", "space_group": "P2_1/m", "property": "orbital make-up of the electronic states", "method": {"name": "r²SCAN, with Löwdin's projections of the states", "program": "our DFT code", "known_error": "In our tests on 61 crystals, our DFT code and VASP agreed within 0.05 eV on a centre and 1 point on a share nine times in ten, but another choice of orbitals often changes a share by 10 to 60% of itself, and typically moves a centre by 0.1 eV, or by 0.3 for an early metal's d and 0.7 for a metal's p."}, "notes": ["Our DFT code projects the states on free atoms' orbitals, made orthogonal by Löwdin's method, and our own script averages over energy, so counts and shares are approximate.", "A shell's centre is the mean energy of the middle 80% of its filled states, over all its element's atoms, and its marks are the means around their 10% and 90% points. Its count includes its share of the bonds, so a formally empty shell has one too.", "What a shell has below the lowest energy that is counted, as in the 2s bands of N, O and F, is left out, so its count can be short.", "Energies are from the valence-band top, and states are counted down to −12 eV. A shell may have gaps between its marks, so its centre is a mean and needn't be a level. Weight in a distant band can pull a mark far out, and the centre too.", "The shares of the highest filled and the lowest empty state are means over any states that are degenerate with them. Those within 0.3 eV can differ, since a flatter band nearby can outweigh that state.", "The rest of the states lies in shells that aren't named, such as most elements' outer s, or in no orbital, as between the atoms. Most metals' empty p shells aren't projected on, so their neighbours' counts and shares take in part of that weight.", "The empty d shell of Sr is projected on for the shares, and not for the counts.", "The d shells of Sr and Ac are wide enough to take in part of the neighbours' states, so their weight in the filled states can be too high.", "The f shell of Ac is empty in the free atom, so its count is mixed in from other states, and its weight in the filled states depends much on the projection.", "r²SCAN puts the empty f levels of Ac too low, so their share of the lowest empty states can be too high.", "The values leave out spin–orbit coupling.", "The remaining notes are on the crystal's structure and ground state.", "The gap in r²SCAN is typically 20 to 30% too narrow, by our tests."], "structure": {"cell": {"a": 6.101, "b": 5.793, "c": 7.428, "beta": 105.4}, "sites": [["Sr", "2e", 0.2298, 0.25, 0.4473], ["Ac", "2e", 0.2784, 0.25, 0.9611], ["Tc", "2e", 0.7309, 0.25, 0.7882], ["N", "2e", 0.8831, 0.25, 0.0321], ["N", "2e", 0.9399, 0.25, 0.6566], ["N", "4f", 0.4537, 0.5029, 0.254]], "relaxed_in": "r²SCAN", "starting_structure": "a calculated one from the Alexandria database"}, "values": {"filled_shells": {"Ac 6d": {"electrons_per_atom": 1.3, "centre_eV": -2.19, "lower_mark_eV": -4.2, "upper_mark_eV": -0.7}, "Ac 5f": {"electrons_per_atom": 0.4, "centre_eV": -1.6, "lower_mark_eV": -4.5, "upper_mark_eV": -0.3}, "Tc 4d": {"electrons_per_atom": 4.6, "centre_eV": -3.95, "lower_mark_eV": -4.9, "upper_mark_eV": -3.3}, "N 2p": {"electrons_per_atom": 4.0, "centre_eV": -1.8, "lower_mark_eV": -4.1, "upper_mark_eV": -0.3}}, "shares_within_0.3_eV_of_the_valence_band_top_percent": {"N 2p": 88, "Ac 5f": 3, "Sr 4d": 2, "Ac 6d": 2, "Tc 4d": 1, "the rest": 4}, "shares_within_0.3_eV_of_the_conduction_band_bottom_percent": {"Tc 4d": 41, "N 2p": 28, "Sr 4d": 11, "Ac 6d": 10, "Ac 5f": 3, "the rest": 7}, "shares_of_the_highest_filled_state_percent": {"N 2p": 89, "Ac 5f": 2, "Ac 6d": 2, "Sr 4d": 1, "Tc 4d": 1, "the rest": 4}, "shares_of_the_lowest_empty_state_percent": {"Tc 4d": 40, "N 2p": 28, "Sr 4d": 14, "Ac 6d": 8, "Ac 5f": 2, "the rest": 6}}, "ground_state": {"method": "r²SCAN", "program": "our DFT code", "energy_above_hull_meV_per_atom": 0, "magnetic_order": "none"}, "run_times": {"this_property": ["Our DFT code, r²SCAN single point with density of states, 2 runs (14 atoms, 100 k-points, 800-point k-mesh for the density of states): 40 to 64 s each on 16 vCPUs (Intel Xeon).", "Of these, the runs added for the analysis of the shells (methods run: r²SCAN) used 11 vCPU-minutes.", "Of these, the runs added for the analysis of the band edges (methods run: r²SCAN) used 17 vCPU-minutes.", "A calculation may also rest on runs that weren't added for it."]}}